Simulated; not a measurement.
{"formula": "P2Se5", "space_group": "P2_1/c", "property": "an insulator's quasiparticle gap, as photoemission measures it", "method": {"name": "G₀W₀, starting from the crystal as relaxed in r²SCAN+rVV10", "program": "dft", "settings": {"start": "r²SCAN"}, "as_run": ["G₀W₀ from r²SCAN, by the DFT code, on the structure that r²SCAN+rVV10 relaxed in the DFT code, with the screening's full dependence on frequency and without spin–orbit coupling or phonons."], "by_quantity": ["band gap, least direct gap: G₀W₀ from r²SCAN"], "in_general": "One step of many-body perturbation theory corrects a starting functional's band edges for screened exchange and correlation. Excitons, phonons and spin–orbit coupling, which usually lower absorption edges, are left out. Started from r²SCAN it averaged 0.1 eV above 24 simple solids' measured gaps, and started from HSE06 0.3, scattering by 0.2. From r²SCAN, shallow filled d levels left gaps too narrow, by 1.4 eV in CuCl and 0.5 in ZnO, probably partly because our basis is incomplete. The DFT code calculates the quasiparticle levels. Our own scripts extrapolate them in plane waves and k-points, interpolate the corrections onto the crystal's denser bands, and for heavy atoms may estimate spin–orbit coupling from its effect in r²SCAN."}, "notes": ["G₀W₀ from r²SCAN, by the DFT code, on the structure that r²SCAN+rVV10 relaxed in the DFT code, with the screening's full dependence on frequency and without spin–orbit coupling or phonons."], "values": {"band_gap_by_G₀W₀_from_r²SCAN_in_eV": 2.31, "least_direct_gap_by_G₀W₀_from_r²SCAN_in_eV": 2.32, "excess_of_the_least_direct_gap_over_the_band_gap_by_G₀W₀_from_r²SCAN_in_eV": 0}, "structure": {"cell": {"a": 6.954, "b": 20.427, "c": 5.768, "beta": 113.88}, "sites": [["P", "4e", 0.2228, 0.0475, 0.2989], ["P", "4e", 0.2289, 0.1661, 0.7131], ["Se", "4e", 0.0563, 0.692, 0.1417], ["Se", "4e", 0.0667, 0.6058, 0.432], ["Se", "4e", 0.2303, 0.055, 0.693], ["Se", "4e", 0.4906, 0.6916, 0.872], ["Se", "4e", 0.4885, 0.6053, 0.157]], "relaxed_in": "r²SCAN+rVV10", "starting_structure": "a measured one from the Crystallography Open Database"}, "notes_on_the_results": {"notes": ["Band gap by G₀W₀: 2.31 eV, direct, at a point near k = (0, 0, 0.45). Here k is in the reciprocal axes of the conventional cell.", "In r²SCAN without rVV10, G₀W₀'s two edge states lie 1.36 eV apart. With bare exact exchange in place of r²SCAN's exchange and correlation they would lie 7.4 eV apart, so screening takes back 5.1 eV. The quasiparticles' weights Z are 0.75 at the top and 0.76 at the bottom.", "Convergence: 10 k-points, with the screening and the empty bands cut off at 100 eV, give an unconverged 2.25 eV. Extrapolating the mesh, from 4 and 10 points, changes that by 0.00 eV. Extrapolating the basis, by runs with harder PAW files and cutoffs of up to 260 eV on a coarser mesh, and by a remainder that is fitted to higher cutoffs in small cells, changes it by +0.06 eV. The numerical error is about ±0.05 eV, mostly from the basis.", "Spin–orbit coupling changes r²SCAN's gap by under 0.02 eV."], "on_the_method": {"caveats": ["The numerical error is about ±0.05 eV, mostly from the basis."], "uncertainty_of_the_calculation": {"band gap": "0.05 eV"}}}, "run_times": {"this_calculation": ["G₀W₀@r²SCAN quasiparticle energies with their ground state, 2 runs (28 atoms): 25 s (2 k-points, 2,010 bands, 105 eV screening cutoff) and 55 s (4 k-points, 1,881 bands, 100 eV screening cutoff) on 16 vCPUs.", "G₀W₀@r²SCAN quasiparticle energies with their ground state, 3 runs (28 atoms): from 1.8 min (10 k-points, 1,881 bands, 100 eV screening cutoff) to 6.4 min (2 k-points, 7,312 bands, 260 eV screening cutoff) on 60 vCPUs (AMD EPYC), summing to 10 min.", "G₀W₀@r²SCAN quasiparticle energies with their ground state (28 atoms, 2 k-points, 1,881 bands, 100 eV screening cutoff): 77 s on 4 vCPUs (Intel Xeon).", "r²SCAN+rVV10 single point with band energies (28 atoms, 16 k-points, bands at 4 k-points): 38 s on 4 vCPUs (Intel Xeon 6975P-C).", "r²SCAN single point, 2 runs (28 atoms): 27 s (16 k-points) and 76 s (54 k-points) on 4 vCPUs (Intel Xeon 6975P-C).", "r²SCAN single point with band energies, 5 runs (28 atoms, 16 k-points): from 30 s (bands at 20 k-points) to 2.4 min (bands at 17 k-points) on 4 vCPUs, summing to 8.5 min.", "r²SCAN+SOC single point with band energies (28 atoms, 16 k-points, with a search for the band edges over many further k-points): 46 s on 16 vCPUs (AMD EPYC).", "Together these used 11 vCPU-hours."]}}